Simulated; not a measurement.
{"formula": "NbSeCl3", "space_group": "P2/c", "property": "point defect", "of": {"defect": "interstitial H"}, "method": {"name": "r²SCAN+rVV10 supercell at one k-point, searched from several starting structures in PBEsol, corrected for its size, and set against HSE06's band edges", "program": "VASP 6.6.1, with our DFT code for the band edges and the permittivity, and pydefect 0.10.1 for the correction"}, "notes": ["Charges from +3 to −1 were calculated, in a supercell of 80 atoms whose images lie 13.4 Å apart. There, at one mean-value k-point, away from Γ, VASP relaxed 21 defect structures with PBEsol, and then, with r²SCAN+rVV10, the best at each charge that the defect held. A relaxation stops, often at its first step in the second functional, once it is predicted to gain under 4 meV more in the first or 8 meV in the second, and that gain is counted. One that runs out of steps may have up to 50 meV left. The size correction (after Kumagai and Oba) uses a static permittivity of 4.6 to 8.7 by axis.", "H₂ is taken as no richer than at 1000 K and 1 bar, and all else is at 0 K. Steam and hydrogen's other gaseous compounds are counted only as solids at 0 K, so in a crystal that hydrogen reduces easily the true formation energy is higher.", "Only its likeliest places were calculated, so a lower one may have been missed. Only the nearest neighbours are listed, so longer bonds may be left out."], "caution": "The crystal's structure or ground state is in some doubt; see the notes after the results.", "values": {"host_band_gap_eV": 1.81, "stable_charges": [1, 0, -1], "transition_levels": [{"charges": "+1/0", "above_valence_band_eV": 0.84, "below_conduction_band_eV": 0.97}, {"charges": "0/-1", "above_valence_band_eV": 1.31, "below_conduction_band_eV": 0.5}], "formation_energy_with_fermi_level_at_valence_band_top_eV": {"+1": 0.9, "0": 1.74, "-1": 3.06}, "formation_energy_with_fermi_level_in_mid_gap_eV": 1.74, "growth_for_these_energies": {"favours_the_defect": "most", "chemical_potentials_from_elements_at_0_K_eV": {"H": -0.71}, "in_equilibrium_with": ["H₂ gas at 1000 K and 1 bar"]}, "unpaired_electrons": {"+1": 0, "0": 1, "-1": 0}, "capture_of_a_carrier": {"charge_before": 1, "captures": "electron", "zero_phonon_line_eV": 0.97, "relaxation_energy_eV": 0.23, "mean_phonon_energy_meV": 32, "huang_rhys_factor": 7.3, "classical_barrier_to_nonradiative_capture_eV": 0.58, "emission_peak_if_radiative_eV": 0.74, "emission_width_at_300_K_eV": 0.27}}, "structure": {"cell": {"a": 6.255, "b": 6.715, "c": 11.932, "beta": 98.67}, "sites": [["Nb", "4g", 0.0732, 0.145, 0.1459], ["Se", "4g", 0.1719, 0.429, 0.3016], ["Cl", "4g", 0.1563, 0.1793, 0.5446], ["Cl", "4g", 0.2508, 0.0507, 0.8046], ["Cl", "4g", 0.3612, 0.2905, 0.0673]], "relaxed_in": "r²SCAN+rVV10", "starting_structure": "a measured one from the Crystallography Open Database"}, "ground_state": {"method": "r²SCAN+rVV10", "program": "our DFT code", "energy_above_hull_meV_per_atom": 0, "magnetic_order": "none"}, "notes_on_the_results": {"notes": ["Aligned by the mean electrostatic potential, HSE06's valence-band top lies 0.41 eV below r²SCAN+rVV10's, and its conduction-band bottom 0.40 eV above r²SCAN+rVV10's, whose gap is 1.00 eV with the supercell's settings. Unless it is said below, a deep level stays put while those edges move, so its depth changes by that edge's shift.", "At a charge of +1, it has 1 Cl at 1.33 Å. At a charge of 0, with one unpaired electron and 80% of the atoms' spin on one Nb, it has 1 Cl at 1.32 Å. At a charge of −1, it has 1 Se at 1.52 Å.", "At a charge of +1 the defect can capture an electron from the conduction-band bottom, which frees 0.97 eV. The atoms then move, by 1.9 amu^½ Å in mass-weighted distance, and give 0.23 eV to phonons, so the emission peaks at 0.74 eV. Of that relaxation, 0.08 eV is the correction for the cell's size, mostly for the ions' polarisation beyond it. The motion and its forces are only those within the cell. By the forces that set off that motion, the phonons' mean energy is 32 meV, and so the Huang–Rhys factor is 7.3. That makes the band 0.20 eV wide at half its height in the cold, and 0.27 eV at 300 K. The two states' parabolas cross 0.58 eV up, which is the classical barrier to capture without light. Any error in HSE06's gap passes into these energies. Stiff modes rule the phonons' mean energy, so the Huang–Rhys factor is a lower bound. In our tests in GaN, this method's emission peaks were 0.15 to 0.9 eV too low.", "The remaining notes are on the crystal's structure and ground state.", "At its size, the gap in r²SCAN+rVV10 is typically 20 to 40% too narrow, by our tests, and can be under half the real one."], "on_the_method": {"known_error": "This sort of defect wasn't checked systematically, but donors' levels deeper than 0.1 eV were 0.4 eV from measured ones on average, and anion vacancies' 0.6 eV; formation energies were 0.5 eV off for Schottky and Frenkel pairs, nearly all in halides, and a like calculation of neutral oxygen vacancies was 0.8 eV off."}}, "run_times": {"this_property": ["Our DFT code, r²SCAN single point (20 atoms, 24 k-points): 12 s on 4 vCPUs (AMD EPYC).", "Our DFT code, r²SCAN single point (20 atoms, 90 k-points): 11 s on 16 vCPUs (AMD EPYC).", "Our DFT code, r²SCAN single point with band energies, 2 runs (20 atoms, 24 k-points): 15 s (bands at 33 k-points) and 19 s (bands at 76 k-points) on 16 vCPUs (AMD EPYC).", "Our DFT code, r²SCAN single point with band energies (20 atoms, 24 k-points, bands at 8 k-points): 16 s on 4 vCPUs (AMD EPYC).", "Our DFT code, HSE06 single point with band energies (20 atoms, 36 k-points, bands at 2 k-points): 4.6 min on 32 vCPUs (AMD EPYC).", "Our DFT code, r²SCAN single point with band energies (20 atoms, 50 k-points, bands at 4 k-points): 8 s on 16 vCPUs (AMD EPYC).", "Our DFT code, r²SCAN DFPT Γ-point phonons, permittivity and Born charges with their ground state (20 atoms, 48 k-points, further k-points of its own for the field's response): 2.5 min on 16 vCPUs (AMD EPYC).", "pydefect, finite-size charge corrections, 22 runs: 2 to 3 s each on 4 vCPUs (AMD EPYC), summing to 55 s.", "Its runs, timed or not, include those on the perfect crystal, and any on an element, but not those behind its hull of competing phases."]}}